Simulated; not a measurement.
{"formula": "Ca2PdAu3", "space_group": "Pmm2", "property": "plasma frequency and Fermi velocity", "method": {"name": "r²SCAN", "program": "The DFT code and BoltzTraP2 26.3.1", "known_error": "In our tests on 28 metals, its plasma frequencies missed the measured ones by 13% in the median and were mostly too high, most of all in the magnets Fe and FeSn, at 1.7 and 2.6 times the measured."}, "notes": ["BoltzTraP2 interpolated the bands from 652 irreducible k-points. The sums over the Fermi surface are at 300 K, without spin–orbit coupling. The plasma frequency is Drude's, unscreened. All electrons are taken to have one mean free path λ, which isn't calculated. Correlations that make electrons heavier are left out."], "structure": {"cell": {"a": 3.561, "b": 4.61, "c": 8.079}, "sites": [["Ca", "1a", 0, 0, 0], ["Ca", "1b", 0, 0.5, 0.4856], ["Pd", "1c", 0.5, 0, 0.3245], ["Au", "1c", 0.5, 0, 0.6517], ["Au", "1d", 0.5, 0.5, 0.162], ["Au", "1d", 0.5, 0.5, 0.8272]], "relaxed_in": "r²SCAN", "starting_structure": "a calculated one from the Alexandria database"}, "values": {"plasma_frequency_eV": 4.99, "rms_fermi_velocity_1e5_m_per_s": 8.29, "resistivity_times_mean_free_path_1e-16_ohm_m2": 17.0, "lowest_plasma_frequency_eV": 4.38, "highest_plasma_frequency_eV": 5.48, "resistivity_times_mean_free_path_along_best_axis_1e-16_ohm_m2": 13.7, "resistivity_times_mean_free_path_along_worst_axis_1e-16_ohm_m2": 22.7}, "ground_state": {"method": "r²SCAN", "program": "dft", "energy_above_hull_meV_per_atom": 55, "magnetic_order": "none"}, "notes_on_the_results": {"notes": ["The plasma frequency is 5.48 eV along b, 5.04 along c and 4.38 along a, with a root mean square of 4.99. On their own k-mesh, these sums have 0.31 states per eV and atom at the Fermi level.", "The resistivity times λ is 13.7 × 10⁻¹⁶ Ω m² along b, 16.9 along c and 22.7 along a, with a harmonic mean of 17.0."]}, "run_times": {"this_property": ["r²SCAN single point with band energies (6 atoms, 336 k-points, bands at 100 k-points): 23 s on 4 vCPUs (AMD EPYC).", "r²SCAN single point with band energies, 4 runs (6 atoms, 336 k-points): from 9 s (bands at 270 k-points) to 22 s (bands at 652 k-points) on 16 vCPUs (AMD EPYC), summing to 60 s.", "BoltzTraP2, band interpolation and Boltzmann transport, 3 runs (6 atoms, 4 bands): from 10 s (100 irreducible k-points) to 11 s (652 irreducible k-points) on 4 vCPUs (AMD EPYC), summing to 31 s.", "Together these used 20 vCPU-minutes."]}}